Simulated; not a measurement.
{"material": "amorphous SiO₂/largely crystalline HfO₂ with an oxide layer of 75% Mg and 25% Pr", "family": "dipole layers between amorphous silica and largely crystalline hafnia", "design": {"dopant": "Mg", "codopant": "Pr", "share": 25}, "added_cations_1e14_per_cm2": {"Mg": 5.44, "Pr": 1.81}, "method": "Learned potentials made this structure. NEP89 quenched the two films, and PET-MAD relaxed them, and then, with every mass set to 25 u, melted the middle of the stack at 5000 K, held it at 3200 K for 4.5 ps, cooled it to 1400 K in 9 ps and then to 100 K, and relaxed it. r²SCAN in our DFT code at 500 eV (PAW, Γ point, dipole correction) then relaxed it for up to 12 steps, towards 0.12 eV/Å. Atoms tagged 0 stayed where the potentials put them, and those tagged 2 moved as one body. The undoped stacks' and crystalline oxides' values were calculated beforehand in our DFT code, with the same PAW files. A threshold shift is the vacuum step of a blank, which is the same stack with a layer of HfO₂, less this stack's. The learned potential is poor for open 4f shells, so it melted La in place of Pr, and only the DFT relaxation tells the two apart. There Pr is trivalent, with its 4f electrons held in the core, so their levels are left out of the gap.", "check_against_measurements": "This method missed its check: for six elements, differences between mean shifts were 0.32 V off, where 0.25 was allowed and predicting no change gives 0.44. That supports a large change's direction, and not its size. The other quantities are unchecked. No measured shift was compared for Pr.", "limits": "There is no silicon channel, gate metal or fixed charge, and the layer was put at the interface by hand. The potentials have no explicit long-range electrostatics. PET-MAD's energies favour large dipoles more than r²SCAN's do, so it probably exaggerates differences between layers. The slab's free faces can set its gap. The melt's height is fixed by an assumed volume for each oxide, which the added thickness mostly repeats.", "note": "This is one small glass. Its step scatters from glass to glass by 0.6 to 1.2 V, depending on the layer, so only the mean of many is a prediction. A state's shares are as our DFT code divides it among the atoms, and another division would give other shares.", "caution": "Some of these results are doubtful; see the notes after them.", "zero_of_the_shifts": "The blank only adds HfO₂ to HfO₂, which should shift nothing, yet its vacuum step lies 0.26 ± 0.05 V from that of the stack with no layer, for an unknown cause. So the zero of these shifts is unsure by about that much, and those from the blank were mostly more negative than the measured ones.", "threshold_shift_of_all_cells_V": {"mean": -0.412, "standard_error": 0.072, "cells": 128, "mean_from_the_stack_with_no_layer": -0.147}, "r2SCAN": {"vacuum_step_hafnia_less_silica_eV": -1.387, "slab_gap_eV": 3.703, "highest_filled_state_shares": {"Si": 0.01, "O": 0.94, "Hf": 0.01, "Mg": 0.02, "Pr": 0.03}, "lowest_empty_state_shares": {"Si": 0.0, "O": 0.39, "Hf": 0.61, "Mg": 0.0, "Pr": 0.0}, "threshold_shift_V": -0.635, "largest_force_left_eV_per_angstrom": 0.088, "dopants": {"Mg": {"effective_coordination_number": 4.45, "oxygen_bond_angstrom": 2.041, "share_of_its_oxygens_on_Si": 0.52, "share_of_its_oxygens_on_Hf": 0.57}, "Pr": {"effective_coordination_number": 5.82, "oxygen_bond_angstrom": 2.421, "share_of_its_oxygens_on_Si": 0.5, "share_of_its_oxygens_on_Hf": 0.5}}, "Si_O_Si_bridges": 39, "oxygens_on_one_Si": 18, "O_O_bonds": 0}, "structure_from_the_learned_potentials": {"cell_angstrom": [10.5, 10.5, 28.0], "elements": "Si O Si O Si O Si Si O O O Si O Si O O O Si O O O O Si O Si O O O O Si O O O O O O Si Si Si Si Si O O O O O Si O O O O O O O O O Si O O O Si Si O O O Si O Si O O Si Si O O Hf Hf O O Hf O Hf O O O O Hf Hf O Hf O Hf O O Hf O O O O O Hf O Hf O O O O Hf O O O O Hf O O Hf O O Hf Hf O O Hf O Hf Hf O Hf O O O Hf O O O Hf O O O O O O Hf Hf O Mg O Mg O Pr O Mg O Pr Mg O Mg Mg O O O O", "tags": "01010000111111011111110110011001001011101000011110000010000101001101001012122112212112211222111221112121111122121111221112221212122122122212122211111111111111111", "positions_angstrom": [[3.743, 9.258, 7.098], [5.829, 3.307, 10.565], [0.996, 9.025, 6.256], [4.186, 1.582, 11.364], [5.669, 6.847, 7.264], [3.729, 0.395, 7.311], [1.188, 6.043, 5.937], [9.689, 3.949, 5.705], [0.502, 1.969, 11.559], [6.408, 8.774, 12.879], [4.44, 2.887, 17.042], [8.717, 1.498, 9.118], [1.53, 7.96, 10.252], [1.864, 4.567, 10.584], [6.398, 7.084, 8.689], [9.917, 6.601, 12.503], [8.08, 3.419, 12.19], [0.878, 6.141, 12.99], [0.498, 4.611, 9.666], [9.194, 0.492, 10.271], [7.361, 5.267, 10.47], [8.864, 8.927, 14.032], [3.985, 4.706, 6.058], [7.718, 7.749, 10.717], [3.464, 2.931, 15.528], [5.349, 4.508, 5.132], [6.988, 3.467, 6.966], [8.447, 2.996, 9.692], [3.806, 0.039, 13.644], [10.188, 5.199, 8.371], [9.614, 4.097, 7.333], [6.177, 1.255, 13.065], [8.946, 6.193, 8.656], [3.477, 3.138, 6.297], [2.871, 5.84, 10.482], [4.702, 2.614, 8.378], [7.407, 3.672, 10.765], [0.198, 0.521, 11.006], [4.401, 2.683, 10.102], [4.295, 1.884, 6.994], [9.923, 10.169, 13.733], [2.595, 9.152, 5.948], [4.532, 5.652, 7.308], [8.241, 4.316, 5.0], [0.747, 9.041, 7.867], [2.924, 3.402, 10.177], [2.734, 7.315, 11.131], [10.458, 9.93, 12.2], [2.085, 7.182, 12.608], [8.18, 1.117, 5.962], [0.695, 7.567, 5.59], [9.844, 1.242, 7.971], [0.072, 10.287, 5.768], [0.232, 5.026, 5.119], [1.371, 10.478, 9.945], [2.716, 5.594, 5.533], [6.854, 4.629, 5.815], [5.634, 1.477, 6.181], [7.288, 1.22, 8.373], [1.191, 4.685, 12.131], [9.772, 1.103, 6.32], [4.585, 1.365, 12.996], [5.046, 8.304, 6.761], [3.22, 8.6, 8.491], [1.071, 6.057, 14.558], [7.676, 6.556, 9.595], [6.85, 6.189, 6.324], [1.722, 9.098, 9.152], [0.929, 5.877, 7.548], [10.278, 2.436, 5.521], [5.973, 6.252, 14.729], [7.044, 1.832, 6.876], [8.929, 0.926, 13.938], [3.074, 2.973, 20.987], [5.636, 1.006, 17.452], [1.826, 6.465, 22.574], [5.929, 4.72, 22.997], [6.21, 7.605, 15.635], [2.797, 10.032, 18.861], [0.679, 4.716, 23.0], [1.826, 2.967, 22.573], [1.797, 1.385, 18.775], [8.324, 2.967, 20.988], [6.464, 9.596, 17.959], [6.514, 0.985, 15.742], [9.738, 8.215, 21.469], [7.076, 2.968, 22.574], [6.044, 4.887, 15.661], [3.002, 2.962, 18.896], [0.682, 8.216, 22.994], [4.488, 8.219, 21.469], [5.603, 9.969, 21.184], [1.531, 6.849, 17.1], [5.513, 4.994, 17.63], [7.181, 1.5, 18.619], [0.681, 1.218, 22.996], [8.323, 6.47, 20.987], [4.216, 2.622, 14.092], [9.18, 8.202, 19.302], [8.177, 7.531, 12.795], [3.122, 4.721, 22.946], [5.086, 8.244, 17.155], [0.352, 6.464, 21.184], [4.308, 1.196, 19.314], [9.39, 6.633, 17.24], [1.483, 8.248, 19.238], [8.207, 10.123, 18.861], [6.391, 6.764, 18.22], [0.354, 2.968, 21.183], [3.072, 9.967, 20.986], [9.534, 4.745, 19.392], [9.739, 4.716, 21.47], [9.798, 2.701, 17.263], [4.406, 4.618, 19.311], [2.566, 10.187, 15.382], [9.457, 9.923, 17.363], [8.373, 1.221, 22.945], [1.825, 9.966, 22.571], [0.148, 8.242, 17.695], [1.521, 9.819, 17.208], [4.064, 10.176, 17.162], [9.739, 1.218, 21.47], [5.93, 1.218, 22.999], [7.074, 6.468, 22.572], [8.663, 2.945, 18.829], [3.123, 8.218, 22.944], [2.646, 6.515, 18.767], [3.122, 1.219, 22.939], [4.071, 8.267, 19.114], [8.37, 4.719, 22.942], [4.488, 4.719, 21.47], [9.575, 1.132, 19.4], [8.374, 8.218, 22.946], [8.322, 9.969, 20.988], [8.27, 6.278, 18.808], [5.602, 2.968, 21.185], [3.073, 6.468, 20.987], [5.931, 8.22, 22.996], [2.467, 1.689, 15.831], [0.35, 9.967, 21.184], [3.548, 8.42, 15.422], [4.49, 1.218, 21.468], [7.076, 9.968, 22.575], [5.602, 6.47, 21.182], [0.254, 0.99, 17.563], [4.539, 6.416, 14.033], [2.927, 6.399, 15.355], [1.894, 4.588, 18.612], [0.306, 4.672, 16.285], [4.104, 8.123, 11.362], [5.919, 8.562, 11.01], [7.313, 4.368, 18.228], [7.555, 2.956, 14.444], [7.137, 10.344, 14.065], [2.764, 4.345, 15.671], [10.093, 3.27, 12.619], [4.431, 8.386, 13.489], [0.746, 10.063, 14.658], [4.047, 6.404, 17.22], [7.226, 6.082, 13.699], [9.657, 3.776, 14.479]]}, "structure_after_r2SCAN": {"cell_angstrom": [10.5, 10.5, 28.0], "elements": "Si O Si O Si O Si Si O O O Si O Si O O O Si O O O O Si O Si O O O O Si O O O O O O Si Si Si Si Si O O O O O Si O O O O O O O O O Si O O O Si Si O O O Si O Si O O Si Si O O Hf Hf O O Hf O Hf O O O O Hf Hf O Hf O Hf O O Hf O O O O O Hf O Hf O O O O Hf O O O O Hf O O Hf O O Hf Hf O O Hf O Hf Hf O Hf O O O Hf O O O Hf O O O O O O Hf Hf O Mg O Mg O Pr O Mg O Pr Mg O Mg Mg O O O O", "tags": "01010000111111011111110110011001001011101000011110000010000101001101001012122112212112211222111221112121111122121111221112221212122122122212122211111111111111111", "positions_angstrom": [[3.743, 9.258, 7.098], [5.814, 3.271, 10.567], [0.996, 9.025, 6.256], [4.27, 1.338, 11.162], [5.669, 6.847, 7.264], [3.729, 0.395, 7.311], [1.188, 6.043, 5.937], [9.689, 3.949, 5.705], [0.528, 1.893, 11.493], [6.452, 8.419, 12.814], [4.565, 2.436, 16.752], [8.718, 1.502, 9.108], [1.547, 7.906, 10.213], [1.904, 4.456, 10.479], [6.398, 7.084, 8.689], [10.02, 6.413, 12.306], [8.097, 3.272, 12.083], [0.97, 5.99, 12.85], [0.501, 4.529, 9.618], [9.178, 0.478, 10.249], [7.356, 5.254, 10.466], [8.957, 8.613, 13.862], [3.985, 4.706, 6.058], [7.809, 7.741, 10.638], [3.587, 2.479, 15.279], [5.349, 4.508, 5.132], [6.988, 3.467, 6.966], [8.44, 3.023, 9.609], [3.908, -0.33, 13.385], [10.188, 5.199, 8.371], [9.614, 4.097, 7.333], [6.291, 0.828, 12.751], [8.946, 6.193, 8.656], [3.477, 3.138, 6.297], [2.874, 5.742, 10.279], [4.702, 2.614, 8.378], [7.39, 3.639, 10.71], [0.204, 0.458, 10.944], [4.43, 2.583, 10.062], [4.295, 1.884, 6.994], [9.992, 9.88, 13.595], [2.595, 9.152, 5.948], [4.532, 5.652, 7.308], [8.241, 4.316, 5.0], [0.747, 9.041, 7.867], [2.947, 3.266, 10.17], [2.789, 7.196, 10.979], [10.506, 9.783, 12.051], [2.199, 7.022, 12.487], [8.18, 1.117, 5.962], [0.695, 7.567, 5.59], [9.844, 1.242, 7.971], [0.072, 10.287, 5.768], [0.232, 5.026, 5.119], [1.394, 10.456, 9.897], [2.716, 5.594, 5.533], [6.854, 4.629, 5.815], [5.634, 1.477, 6.181], [7.288, 1.22, 8.373], [1.298, 4.55, 12.024], [9.772, 1.103, 6.32], [4.7, 0.996, 12.76], [5.046, 8.304, 6.761], [3.22, 8.6, 8.491], [1.143, 5.804, 14.401], [7.675, 6.533, 9.568], [6.85, 6.189, 6.324], [1.729, 9.071, 9.141], [0.929, 5.877, 7.548], [10.278, 2.436, 5.521], [6.078, 5.758, 14.428], [7.044, 1.832, 6.876], [8.98, 0.601, 13.861], [3.221, 2.419, 20.647], [5.755, 0.493, 17.197], [1.972, 5.911, 22.234], [6.076, 4.166, 22.657], [6.33, 7.072, 15.378], [2.921, 9.493, 18.546], [0.826, 4.162, 22.66], [1.973, 2.413, 22.234], [1.941, 0.838, 18.457], [8.471, 2.413, 20.648], [6.607, 9.091, 17.628], [6.567, 0.612, 15.47], [9.884, 7.661, 21.129], [7.223, 2.414, 22.234], [6.152, 4.371, 15.331], [3.131, 2.424, 18.567], [0.828, 7.662, 22.654], [4.635, 7.665, 21.129], [5.75, 9.415, 20.844], [1.693, 6.308, 16.845], [5.667, 4.466, 17.324], [7.343, 0.961, 18.309], [0.828, 0.664, 22.656], [8.47, 5.916, 20.647], [4.376, 2.227, 13.863], [9.339, 7.655, 18.967], [8.228, 7.237, 12.645], [3.269, 4.167, 22.606], [5.231, 7.726, 16.881], [0.498, 5.91, 20.844], [4.456, 0.678, 18.993], [9.543, 6.105, 16.909], [1.633, 7.722, 18.941], [8.365, 9.585, 18.522], [6.54, 6.222, 17.94], [0.501, 2.414, 20.843], [3.219, 9.413, 20.646], [9.68, 4.2, 19.049], [9.885, 4.162, 21.13], [9.976, 2.18, 16.936], [4.559, 4.072, 18.99], [2.709, 9.728, 15.096], [9.593, 9.375, 17.02], [8.52, 0.667, 22.605], [1.972, 9.412, 22.231], [0.307, 7.708, 17.382], [1.668, 9.276, 16.904], [4.198, 9.657, 16.867], [9.886, 0.664, 21.13], [6.077, 0.664, 22.659], [7.221, 5.914, 22.232], [8.827, 2.4, 18.482], [3.27, 7.664, 22.604], [2.81, 5.97, 18.471], [3.269, 0.665, 22.599], [4.225, 7.723, 18.81], [8.517, 4.165, 22.602], [4.635, 4.165, 21.13], [9.734, 0.58, 19.057], [8.52, 7.664, 22.606], [8.469, 9.415, 20.648], [8.425, 5.735, 18.469], [5.749, 2.414, 20.845], [3.22, 5.914, 20.647], [6.078, 7.666, 22.656], [2.634, 1.207, 15.596], [0.496, 9.413, 20.844], [3.669, 7.944, 15.138], [4.637, 0.664, 21.128], [7.223, 9.414, 22.235], [5.749, 5.916, 20.842], [0.401, 0.456, 17.181], [4.642, 5.926, 13.742], [3.051, 5.922, 15.096], [2.037, 4.046, 18.32], [0.446, 4.227, 16.047], [4.194, 7.94, 11.188], [5.992, 8.55, 10.929], [7.492, 3.819, 17.815], [7.638, 2.551, 14.24], [7.21, 9.985, 13.89], [2.814, 3.864, 15.373], [10.128, 3.254, 12.441], [4.523, 7.914, 13.281], [0.836, 9.734, 14.478], [4.2, 5.871, 16.91], [7.34, 5.682, 13.418], [9.702, 3.503, 14.309]]}, "notes_on_the_results": {"known_limit": "Where our DFT code holds a lanthanide's 4f shell in the core, it uses pslibrary's PAW files with an added f projector. That projector was set by agreement with VASP, so a repeat in VASP isn't wholly independent. "}, "run_times": ["melt and quench of 2 cells with the learned potential PET-MAD, 64 runs (161 atoms): 2,188 to 4,863 s each on 4 vCPUs (AMD EPYC, Intel Xeon).", "r²SCAN relaxation in our DFT code, 128 runs (161 atoms): 121 to 919 s each on 16 vCPUs (AMD EPYC, Intel Xeon).", "HSE06 single point in our DFT code, 4 runs (161 atoms): 596 to 662 s each on 16 vCPUs (AMD EPYC)."]}